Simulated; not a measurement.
{"subject": "A step of wet etching: the Si–N bond of SiF₃–NHSiH₃, attacked in water by HCl, with 3 further water molecules", "context": "The cluster is a free molecule that stands for one site of silicon nitride, with no lattice to hold it. The etchant is met in hydrochloric acid and the SC-2 clean. Clusters and etchants are crossed systematically, so this needn't be a workable etch, and one step's rate isn't a film's etch rate.", "cluster_smiles": "F[Si:1](F)(F)[NH:2][SiH3]", "etchant_smiles": "[ClH:3]", "numbered_atoms": "1 is the centre, 2 leaves it, and 3 or an atom like it attacks. Protons on N, O, S and halogens are free to move, so the names are of the starting forms.", "total_charge": 0, "method": {"search": "A learned potential (OrbMol-v2), with a correction for the solvent that we fitted to DFT, searched at random for the complexes, intermediates and saddles, with protons passing directly or by way of the other molecules. It kept only paths on which the named etchant breaks the named bond, though a water may bind the centre too, and which leave the cluster's other bonds whole. So an attack by another of the molecules, on another bond or on a capping group may be faster. Most of that search ran on a quicker network that we taught to copy the potential, which then refined the lowest. All structures are closed shells, so no path by way of radicals, or of the solid's own electrons and holes, was searched.", "structures_and_vibrations": "B3LYP-D4 in PySCF, in a C-PCM continuum of water with SMD's radii (but at least 2 Å for metals), then converged the lowest candidates, followed each saddle downhill to both its ends by relaxations in short steps, and gave the vibrations, by differences of its forces. Its basis is def2-SVP on H to F, and def2-TZVP on heavier atoms without the main groups' f functions, with diffuse functions on N, chalcogens and halogens. Every structure, vibration and energy here is from DFT or beyond. ", "energies": "Final energies are single points by PySCF, in the def2-TZVPD basis with density fitting, in SMD's continuum of water at 25 °C, with SMD18's radii for Br and I and at least 2 Å for each metal. Elements past Kr have def2's scalar-relativistic core potentials, and there is no other relativity, no spin–orbit coupling and no counterpoise correction. The second continuum is C-PCM, with 1.2 times the van der Waals radii (1.32 Å for H, and at least 2.4 Å for metals) and no surface tensions. The values in a vacuum are on the same structures. There most ions with two or more negative charges don't bind their last electrons, which only the basis holds in. CCSD(T) is a composite estimate of its basis limit in a vacuum, with ωB97M-V's solvation energy added: Hartree–Fock in quadruple zeta, MP2's correlation extrapolated from triple and quadruple zeta (both by PySCF), and Psi4's DLPNO-CCSD(T) less its local MP2 in triple zeta, with its normal cut-offs, but for a tight one on pairs and looser ones on triples. The bases are jun-cc-pV(n+d)Z for H, B to F and Al to Cl, cc-pwCVnZ for the d block, and aug-cc-pwCVnZ less its highest diffuse shell for the heavier p block, with core potentials from Cu on. The d block's outer cores and the heavier p block's d shells are correlated, and other cores are frozen. On 14 small reactions of ours, the local approximation was 0.014 eV (0.6% of their mean size) from canonical CCSD(T) on average, and at most 0.04 eV (3%), and bound every complex a little too weakly.", "charges_and_bond_orders": "Charges, Wiberg's bond orders (both in intrinsic atomic orbitals) and frontier levels are ωB97M-V's in SMD. Atoms are numbered by their lines in that point's own structure, and angles are in degrees.", "free_energies": "A free energy adds to each method's energy the zero-point and thermal terms of a rigid rotor and harmonic oscillator, with Grimme's free-rotor entropy for soft modes, at 1 mol/L. Each state is the lowest arrangement that was found for it, with no symmetry number or entropy of conformers, so values are for one bond. Changes of conformer and of hydrogen bonds, the moves of protons away from an intermediate's centre or within the reactants' and products' complexes, and a metal's uptake of water are all taken to be fast.", "barriers_and_rates": "The barrier is the largest rise in free energy along the path, from the separate reactants, their complex, or any intermediate that is reached before that rise's top. B3LYP-D4, with estimated thermal terms, judges which minima off the path are so reached. But where such a minimum seemed deep enough to raise the barrier, and its way in lay within about 30 kJ/mol of that top, ωB97M-V at 25 °C settles it for all methods. Every method's barrier is along the path that is lowest by ωB97M-V, which needn't be its own lowest. Rates are Eyring's, with no tunnelling or recrossing. The continuum is that of pure water at 25 °C at every temperature, which is a rough stand-in for a hot or concentrated bath, and its own entropy is counted in the energy. Bringing molecules together costs a gas's entropy here, so a barrier from the separate reactants probably grows too fast with temperature, by roughly 15 kJ/mol in 100 K, and these rates give no reliable activation energy."}, "known_errors": "These calculations missed their check against measurements, in every method. On 31 measured rates of molecules in water, ωB97M-V's barriers are 13 kJ/mol (17%) off on average, which is over a hundredfold in rate. It orders 49 of 53 clearly different pairs of molecules' rates rightly, but its differences are about as far off as the measured ones are large. Against 19 etch rates of Si, Ge and their compounds, each taken as one site's barrier, it's 27 kJ/mol (30%) off, and orders only 16 of 21 clear pairs rightly, so it doesn't predict selectivities. Its 22 activation energies are 30 kJ/mol (51%) too low on average. No molecule tested an oxidation, fluoride's attack on Si, or any bond of Si or Ge but Si–O, and nothing tested HfO₂, ZrO₂, a low-k film or any III–V compound but AlN. For Si–N bonds, ωB97M-V's barriers are 38 kJ/mol (40%) too low on average against six etch rates of silicon nitride, and they wrongly make it faster than silica in dilute HF. In our own tests, three new searches in place of the one, with an earlier and less thorough way of following them up, moved 102 barriers by 4 kJ/mol (6%) on average, 13 of them by over 10, and by at most 26. Converging and vibrating the structures again in a triple-zeta basis on every atom moved 21 smaller cases' barriers by 1.2 kJ/mol (1.4%) on average, and by at most 4. The forces leave out the grid's response. Adding it, on a finer grid, moved 34 structures' free energies by 0.3 kJ/mol on average (0.4% of a typical barrier), and by at most 3.", "separate_reactants": {"about": "The zero of every level is the cluster alone at 1 mol/L, and the etchant together with its waters at 1 mol/L, each in the continuum. That leaves out the coming together of Cl⁻ and H₃O⁺ from a dilute bath, whose free energy is +22 kJ/mol by ωB97M-V at 1 mol/L, from three waters round each.", "cluster": {"centre": "Si2", "centre's_charge": 2.09, "centre's_neighbours": [{"atoms": "Si2–N5", "group": "NH(Si), which leaves", "length_ang": 1.665, "bond_order": 0.86, "charge": -1.22, "hydrogen_bonds_accepted": 0}, {"atoms": "Si2–F1", "group": "F", "length_ang": 1.595, "bond_order": 0.65, "charge": -0.57, "hydrogen_bonds_accepted": 0, "angle_from_the_leaving_atom": 115}, {"atoms": "Si2–F3", "group": "F", "length_ang": 1.59, "bond_order": 0.65, "charge": -0.57, "hydrogen_bonds_accepted": 0, "angle_from_the_leaving_atom": 111}, {"atoms": "Si2–F4", "group": "F", "length_ang": 1.592, "bond_order": 0.65, "charge": -0.57, "hydrogen_bonds_accepted": 0, "angle_from_the_leaving_atom": 113}], "highest_filled_eV": -10.574, "lowest_empty_eV": 0.729, "imaginary_modes_counted_as_real_per_cm": ["52i"]}, "etchant_with_its_waters": {"molecules": "Cl⁻ + H₃O⁺ + 2 H₂O", "highest_filled_eV": -9.665}}, "mechanism": "associative: the centre takes a new group, and the bond breaks afterwards", "lowest_path_found": [{"point": "the reactants' complex", "molecules": "Si₂H₄NF₃ + Cl⁻ + H₃O⁺ + 2 H₂O", "free_energy_at_25_C_kJ_per_mol": {"ωB97M-V": 24.4, "PBE0-D3(BJ)": 21.3, "r²SCAN-D4": 22.2, "LC-ωPBE-D3(BJ)": 24.1, "CCSD(T)": 25.6, "ωB97M-V in C-PCM": 31.9}, "energy_without_thermal_terms_by_ωB97M-V_kJ_per_mol": -28.7, "centre": "Si2", "centre's_charge": 2.07, "centre's_neighbours": [{"atoms": "Si2–N5", "group": "NH(Si), which leaves", "length_ang": 1.658, "bond_order": 0.88, "charge": -1.23, "hydrogen_bonds_accepted": 0}, {"atoms": "Si2–F1", "group": "F", "length_ang": 1.591, "bond_order": 0.66, "charge": -0.57, "hydrogen_bonds_accepted": 0, "angle_from_the_leaving_atom": 113}, {"atoms": "Si2–F3", "group": "F", "length_ang": 1.592, "bond_order": 0.65, "charge": -0.57, "hydrogen_bonds_accepted": 0, "angle_from_the_leaving_atom": 112}, {"atoms": "Si2–F4", "group": "F", "length_ang": 1.603, "bond_order": 0.63, "charge": -0.57, "hydrogen_bonds_accepted": 0, "angle_from_the_leaving_atom": 115}]}, {"point": "saddle 1", "what": "Between the two ends of its descents, Si2–O10 forms.", "unstable_mode_per_cm": "119i", "that_mode_mostly_changes": ["Si2–O10"], "free_energy_at_25_C_kJ_per_mol": {"ωB97M-V": 36.3, "PBE0-D3(BJ)": 41.2, "r²SCAN-D4": 35.8, "LC-ωPBE-D3(BJ)": 40.0, "CCSD(T)": 39.8, "ωB97M-V in C-PCM": 40.7}, "energy_without_thermal_terms_by_ωB97M-V_kJ_per_mol": -19.5, "centre": "Si2", "centre's_charge": 2.02, "centre's_neighbours": [{"atoms": "Si2–N5", "group": "NH(Si), which leaves", "length_ang": 1.682, "bond_order": 0.84, "charge": -1.2, "hydrogen_bonds_accepted": 0}, {"atoms": "Si2–F1", "group": "F", "length_ang": 1.631, "bond_order": 0.58, "charge": -0.6, "hydrogen_bonds_accepted": 0, "angle_from_the_leaving_atom": 100}, {"atoms": "Si2–F3", "group": "F", "length_ang": 1.604, "bond_order": 0.63, "charge": -0.58, "hydrogen_bonds_accepted": 0, "angle_from_the_leaving_atom": 121}, {"atoms": "Si2–F4", "group": "F", "length_ang": 1.604, "bond_order": 0.63, "charge": -0.58, "hydrogen_bonds_accepted": 0, "angle_from_the_leaving_atom": 121}, {"atoms": "Si2–O10", "group": "OH₂", "length_ang": 2.314, "bond_order": 0.2, "charge": -0.7, "hydrogen_bonds_accepted": 1, "angle_from_the_leaving_atom": 85}]}, {"point": "intermediate 1", "what": "an adduct", "molecules": "Si₂H₆NOF₃ + Cl⁻ + H₃O⁺ + H₂O", "free_energy_at_25_C_kJ_per_mol": {"ωB97M-V": 31.4, "PBE0-D3(BJ)": 33.2, "r²SCAN-D4": 30.0, "LC-ωPBE-D3(BJ)": 31.1, "CCSD(T)": 35.1, "ωB97M-V in C-PCM": 38.1}, "energy_without_thermal_terms_by_ωB97M-V_kJ_per_mol": -31.0, "centre": "Si2", "centre's_charge": 1.99, "centre's_neighbours": [{"atoms": "Si2–N5", "group": "NH(Si), which leaves", "length_ang": 1.723, "bond_order": 0.76, "charge": -1.18, "hydrogen_bonds_accepted": 1}, {"atoms": "Si2–F1", "group": "F", "length_ang": 1.627, "bond_order": 0.6, "charge": -0.58, "hydrogen_bonds_accepted": 0, "angle_from_the_leaving_atom": 120}, {"atoms": "Si2–F3", "group": "F", "length_ang": 1.618, "bond_order": 0.62, "charge": -0.58, "hydrogen_bonds_accepted": 0, "angle_from_the_leaving_atom": 125}, {"atoms": "Si2–F4", "group": "F", "length_ang": 1.663, "bond_order": 0.55, "charge": -0.61, "hydrogen_bonds_accepted": 0, "angle_from_the_leaving_atom": 94}, {"atoms": "Si2–O8", "group": "OH₂", "length_ang": 1.935, "bond_order": 0.38, "charge": -0.69, "hydrogen_bonds_accepted": 0, "angle_from_the_leaving_atom": 88}]}, {"point": "saddle 2", "what": "Between the two ends of its descents, H15 moves from O9 to N5 and H20 moves from O10 to O8.", "unstable_mode_per_cm": "912i", "that_mode_mostly_changes": ["N5–H15", "O9–H15"], "free_energy_at_25_C_kJ_per_mol": {"ωB97M-V": 39.8, "PBE0-D3(BJ)": 34.4, "r²SCAN-D4": 31.1, "LC-ωPBE-D3(BJ)": 32.9, "CCSD(T)": 47.1, "ωB97M-V in C-PCM": 41.3}, "energy_without_thermal_terms_by_ωB97M-V_kJ_per_mol": -11.4, "centre": "Si2", "centre's_charge": 2.02, "centre's_neighbours": [{"atoms": "Si2–N5", "group": "NH(Si), which leaves", "length_ang": 1.771, "bond_order": 0.65, "charge": -1.09, "hydrogen_bonds_accepted": 1}, {"atoms": "Si2–F1", "group": "F", "length_ang": 1.661, "bond_order": 0.56, "charge": -0.62, "hydrogen_bonds_accepted": 0, "angle_from_the_leaving_atom": 93}, {"atoms": "Si2–F3", "group": "F", "length_ang": 1.621, "bond_order": 0.62, "charge": -0.58, "hydrogen_bonds_accepted": 0, "angle_from_the_leaving_atom": 121}, {"atoms": "Si2–F4", "group": "F", "length_ang": 1.62, "bond_order": 0.62, "charge": -0.58, "hydrogen_bonds_accepted": 0, "angle_from_the_leaving_atom": 117}, {"atoms": "Si2–O10", "group": "OH₂", "length_ang": 1.859, "bond_order": 0.42, "charge": -0.72, "hydrogen_bonds_accepted": 0, "angle_from_the_leaving_atom": 89}], "other_changing_bonds": [{"atoms": "N5–H15", "length_ang": 1.324, "bond_order": 0.4}, {"atoms": "O8–H20", "length_ang": 1.419, "bond_order": 0.25}, {"atoms": "O9–H15", "length_ang": 1.201, "bond_order": 0.43}, {"atoms": "O10–H20", "length_ang": 1.066, "bond_order": 0.58}]}, {"point": "intermediate 2", "what": "an adduct", "molecules": "Si₂H₆NOF₃ + Cl⁻ + H₃O⁺ + H₂O", "free_energy_at_25_C_kJ_per_mol": {"ωB97M-V": -11.8, "PBE0-D3(BJ)": -9.6, "r²SCAN-D4": -11.0, "LC-ωPBE-D3(BJ)": -15.0, "CCSD(T)": -9.8, "ωB97M-V in C-PCM": -7.0}, "energy_without_thermal_terms_by_ωB97M-V_kJ_per_mol": -75.6, "centre": "Si2", "centre's_charge": 2.02, "centre's_neighbours": [{"atoms": "Si2–N5", "group": "NH₂(Si), which leaves", "length_ang": 1.94, "bond_order": 0.46, "charge": -0.95, "hydrogen_bonds_accepted": 0}, {"atoms": "Si2–F1", "group": "F", "length_ang": 1.626, "bond_order": 0.6, "charge": -0.59, "hydrogen_bonds_accepted": 0, "angle_from_the_leaving_atom": 88}, {"atoms": "Si2–F3", "group": "F", "length_ang": 1.669, "bond_order": 0.56, "charge": -0.62, "hydrogen_bonds_accepted": 0, "angle_from_the_leaving_atom": 179}, {"atoms": "Si2–F4", "group": "F", "length_ang": 1.628, "bond_order": 0.6, "charge": -0.59, "hydrogen_bonds_accepted": 0, "angle_from_the_leaving_atom": 87}, {"atoms": "Si2–O8", "group": "OH", "length_ang": 1.668, "bond_order": 0.68, "charge": -0.87, "hydrogen_bonds_accepted": 1, "angle_from_the_leaving_atom": 88}]}, {"point": "saddle 3", "what": "Between the two ends of its descents, Si2–Cl7 forms and Si2–N5 breaks.", "unstable_mode_per_cm": "76i", "that_mode_mostly_changes": ["Si2–Cl7"], "free_energy_at_25_C_kJ_per_mol": {"ωB97M-V": 39.7, "PBE0-D3(BJ)": 49.2, "r²SCAN-D4": 42.5, "LC-ωPBE-D3(BJ)": 47.7, "CCSD(T)": 43.7, "ωB97M-V in C-PCM": 47.4}, "energy_without_thermal_terms_by_ωB97M-V_kJ_per_mol": -8.1, "centre": "Si2", "centre's_charge": 2.04, "centre's_neighbours": [{"atoms": "Si2–N5", "group": "NH₂(Si), which leaves", "length_ang": 4.079, "bond_order": 0, "charge": -1.05, "hydrogen_bonds_accepted": 0}, {"atoms": "Si2–F1", "group": "F", "length_ang": 1.589, "bond_order": 0.65, "charge": -0.56, "hydrogen_bonds_accepted": 0, "angle_from_the_leaving_atom": 61}, {"atoms": "Si2–F3", "group": "F", "length_ang": 1.618, "bond_order": 0.6, "charge": -0.58, "hydrogen_bonds_accepted": 1, "angle_from_the_leaving_atom": 126}, {"atoms": "Si2–F4", "group": "F", "length_ang": 1.59, "bond_order": 0.65, "charge": -0.56, "hydrogen_bonds_accepted": 0, "angle_from_the_leaving_atom": 56}, {"atoms": "Si2–Cl7", "group": "Cl", "length_ang": 2.799, "bond_order": 0.26, "charge": -0.75, "hydrogen_bonds_accepted": 1, "angle_from_the_leaving_atom": 57}, {"atoms": "Si2–O9", "group": "OH", "length_ang": 1.627, "bond_order": 0.75, "charge": -0.86, "hydrogen_bonds_accepted": 1, "angle_from_the_leaving_atom": 135}]}, {"point": "the products' complex", "molecules": "SiHOClF₃⁻ + SiH₆N⁺ + 2 H₂O", "free_energy_at_25_C_kJ_per_mol": {"ωB97M-V": -25.3, "PBE0-D3(BJ)": -17.8, "r²SCAN-D4": -20.1, "LC-ωPBE-D3(BJ)": -25.3, "CCSD(T)": -24.0, "ωB97M-V in C-PCM": -27.4}, "energy_without_thermal_terms_by_ωB97M-V_kJ_per_mol": -82.1, "centre": "Si2", "centre's_charge": 1.91, "centre's_neighbours": [{"atoms": "Si2–N5", "group": "NH₃(Si), which leaves", "length_ang": 3.869, "bond_order": 0, "charge": -0.79, "hydrogen_bonds_accepted": 0}, {"atoms": "Si2–F1", "group": "F", "length_ang": 1.621, "bond_order": 0.6, "charge": -0.59, "hydrogen_bonds_accepted": 0}, {"atoms": "Si2–F3", "group": "F", "length_ang": 1.622, "bond_order": 0.6, "charge": -0.59, "hydrogen_bonds_accepted": 0}, {"atoms": "Si2–F4", "group": "F", "length_ang": 1.696, "bond_order": 0.5, "charge": -0.6, "hydrogen_bonds_accepted": 1}, {"atoms": "Si2–Cl7", "group": "Cl", "length_ang": 2.273, "bond_order": 0.62, "charge": -0.55, "hydrogen_bonds_accepted": 0}, {"atoms": "Si2–O8", "group": "OH", "length_ang": 1.653, "bond_order": 0.72, "charge": -0.88, "hydrogen_bonds_accepted": 1}]}], "barrier": {"at_25_C_kJ_per_mol": {"ωB97M-V": 63.8, "PBE0-D3(BJ)": 63.8, "r²SCAN-D4": 65.6, "LC-ωPBE-D3(BJ)": 74.1, "CCSD(T)": 61.6, "ωB97M-V in C-PCM": 72.1}, "range_over_the_methods_kJ_per_mol": 12.5, "that_range_as_percent_of_ωB97M-V's_barrier": 20, "by_ωB97M-V_it_runs": "from intermediate 4, a side well that is reached more easily than that top, to saddle 3", "its_parts_by_ωB97M-V_kJ_per_mol": {"energy_in_a_vacuum": 144.6, "the_continuum": -57.2, "zero_point_energy": -12.7, "thermal_enthalpy": 5.9, "minus_T_times_entropy": -16.8}, "the_same_rise_by_the_structures'_B3LYP-D4_kJ_per_mol": 63.7}, "rates": [{"celsius": 25, "barrier_by_ωB97M-V_kJ_per_mol": 63.8, "log10_of_the_rate_per_second_with_1_mol_per_L_of_etchant_with_its_parts_together": {"ωB97M-V": 1.6, "PBE0-D3(BJ)": 1.6, "r²SCAN-D4": 1.3, "LC-ωPBE-D3(BJ)": -0.2, "CCSD(T)": 2.0, "ωB97M-V in C-PCM": 0.2}}, {"celsius": 80, "barrier_by_ωB97M-V_kJ_per_mol": 61.6, "log10_of_the_rate_per_second_with_1_mol_per_L_of_etchant_with_its_parts_together": {"ωB97M-V": 3.8, "PBE0-D3(BJ)": 3.8, "r²SCAN-D4": 3.5, "LC-ωPBE-D3(BJ)": 2.2, "CCSD(T)": 4.1, "ωB97M-V in C-PCM": 2.5}}], "another_path": {"mechanism": "associative: the centre takes a new group, and the bond breaks afterwards", "points": ["the reactants' complex", "saddle 1", "intermediate 1", "saddle 2", "intermediate 2", {"point": "saddle 4", "what": "Between the two ends of its descents, Si2–Cl7 forms and H20 moves from O10 to O8.", "unstable_mode_per_cm": "64i", "that_mode_mostly_changes": ["Si2–Cl7"], "free_energy_at_25_C_kJ_per_mol": {"ωB97M-V": 9.4, "PBE0-D3(BJ)": 16.6, "r²SCAN-D4": 9.2, "LC-ωPBE-D3(BJ)": 9.6, "CCSD(T)": 18.1, "ωB97M-V in C-PCM": 12.0}, "energy_without_thermal_terms_by_ωB97M-V_kJ_per_mol": -56.4, "centre": "Si2", "centre's_charge": 1.95, "centre's_neighbours": [{"atoms": "Si2–N5", "group": "NH₂(Si), which leaves", "length_ang": 1.914, "bond_order": 0.49, "charge": -0.93, "hydrogen_bonds_accepted": 0}, {"atoms": "Si2–F1", "group": "F", "length_ang": 1.635, "bond_order": 0.57, "charge": -0.61, "hydrogen_bonds_accepted": 0, "angle_from_the_leaving_atom": 96}, {"atoms": "Si2–F3", "group": "F", "length_ang": 1.66, "bond_order": 0.54, "charge": -0.61, "hydrogen_bonds_accepted": 0, "angle_from_the_leaving_atom": 87}, {"atoms": "Si2–F4", "group": "F", "length_ang": 1.66, "bond_order": 0.55, "charge": -0.62, "hydrogen_bonds_accepted": 0, "angle_from_the_leaving_atom": 87}, {"atoms": "Si2–Cl7", "group": "Cl", "length_ang": 2.962, "bond_order": 0.18, "charge": -0.74, "hydrogen_bonds_accepted": 1, "angle_from_the_leaving_atom": 75}, {"atoms": "Si2–O8", "group": "OH", "length_ang": 1.702, "bond_order": 0.64, "charge": -0.83, "hydrogen_bonds_accepted": 1, "angle_from_the_leaving_atom": 161}], "other_changing_bonds": [{"atoms": "O8–H20", "length_ang": 1.448, "bond_order": 0.22}, {"atoms": "O10–H20", "length_ang": 1.052, "bond_order": 0.6}]}, {"point": "intermediate 3", "what": "an adduct", "molecules": "Si₂H₇NOClF₃ + 2 H₂O", "free_energy_at_25_C_kJ_per_mol": {"ωB97M-V": -11.4, "PBE0-D3(BJ)": 1.1, "r²SCAN-D4": -2.8, "LC-ωPBE-D3(BJ)": -15.9, "CCSD(T)": -4.2, "ωB97M-V in C-PCM": -10.4}, "energy_without_thermal_terms_by_ωB97M-V_kJ_per_mol": -73.1, "centre": "Si2", "centre's_charge": 1.83, "centre's_neighbours": [{"atoms": "Si2–N5", "group": "NH₂(Si), which leaves", "length_ang": 1.958, "bond_order": 0.43, "charge": -0.94, "hydrogen_bonds_accepted": 0}, {"atoms": "Si2–F1", "group": "F", "length_ang": 1.671, "bond_order": 0.54, "charge": -0.63, "hydrogen_bonds_accepted": 0, "angle_from_the_leaving_atom": 89}, {"atoms": "Si2–F3", "group": "F", "length_ang": 1.674, "bond_order": 0.52, "charge": -0.64, "hydrogen_bonds_accepted": 0, "angle_from_the_leaving_atom": 88}, {"atoms": "Si2–F4", "group": "F", "length_ang": 1.674, "bond_order": 0.52, "charge": -0.64, "hydrogen_bonds_accepted": 0, "angle_from_the_leaving_atom": 88}, {"atoms": "Si2–Cl7", "group": "Cl", "length_ang": 2.242, "bond_order": 0.65, "charge": -0.53, "hydrogen_bonds_accepted": 0, "angle_from_the_leaving_atom": 179}, {"atoms": "Si2–O9", "group": "OH₂", "length_ang": 1.836, "bond_order": 0.43, "charge": -0.71, "hydrogen_bonds_accepted": 0, "angle_from_the_leaving_atom": 89}]}, {"point": "saddle 5", "what": "Between the two ends of its descents, Si2–N5 breaks and H19 moves from O9 to O8.", "unstable_mode_per_cm": "51i", "that_mode_mostly_changes": ["Si2–N5"], "free_energy_at_25_C_kJ_per_mol": {"ωB97M-V": 39.7, "PBE0-D3(BJ)": 47.9, "r²SCAN-D4": 40.6, "LC-ωPBE-D3(BJ)": 40.8, "CCSD(T)": 47.5, "ωB97M-V in C-PCM": 51.6}, "energy_without_thermal_terms_by_ωB97M-V_kJ_per_mol": -15.9, "centre": "Si2", "centre's_charge": 1.9, "centre's_neighbours": [{"atoms": "Si2–N5", "group": "NH₂(Si), which leaves", "length_ang": 3.233, "bond_order": 0.04, "charge": -1.02, "hydrogen_bonds_accepted": 0}, {"atoms": "Si2–F1", "group": "F", "length_ang": 1.626, "bond_order": 0.6, "charge": -0.58, "hydrogen_bonds_accepted": 0, "angle_from_the_leaving_atom": 70}, {"atoms": "Si2–F3", "group": "F", "length_ang": 1.623, "bond_order": 0.6, "charge": -0.6, "hydrogen_bonds_accepted": 0, "angle_from_the_leaving_atom": 177}, {"atoms": "Si2–F4", "group": "F", "length_ang": 1.679, "bond_order": 0.52, "charge": -0.61, "hydrogen_bonds_accepted": 1, "angle_from_the_leaving_atom": 84}, {"atoms": "Si2–Cl7", "group": "Cl", "length_ang": 2.274, "bond_order": 0.61, "charge": -0.54, "hydrogen_bonds_accepted": 0, "angle_from_the_leaving_atom": 89}, {"atoms": "Si2–O9", "group": "OH", "length_ang": 1.679, "bond_order": 0.67, "charge": -0.84, "hydrogen_bonds_accepted": 1, "angle_from_the_leaving_atom": 71}], "other_changing_bonds": [{"atoms": "O8–H19", "length_ang": 1.034, "bond_order": 0.64}, {"atoms": "O9–H19", "length_ang": 1.513, "bond_order": 0.18}]}, "the products' complex"], "barrier_at_25_C_kJ_per_mol": {"ωB97M-V": 63.8, "PBE0-D3(BJ)": 62.5, "r²SCAN-D4": 63.8, "LC-ωPBE-D3(BJ)": 67.2, "CCSD(T)": 65.4, "ωB97M-V in C-PCM": 76.3}}, "other_minima": [{"point": "intermediate 4", "what": "an adduct", "molecules": "Si₂H₉NO₂F₃⁺ + Cl⁻ + H₂O", "free_energy_at_25_C_kJ_per_mol": {"ωB97M-V": -24.1, "PBE0-D3(BJ)": -14.6, "r²SCAN-D4": -23.1, "LC-ωPBE-D3(BJ)": -26.3, "CCSD(T)": -17.9, "ωB97M-V in C-PCM": -24.7}, "energy_without_thermal_terms_by_ωB97M-V_kJ_per_mol": -95.5, "centre": "Si2", "centre's_charge": 1.96, "centre's_neighbours": [{"atoms": "Si2–N5", "group": "NH₂(Si), which leaves", "length_ang": 1.923, "bond_order": 0.47, "charge": -0.93, "hydrogen_bonds_accepted": 0}, {"atoms": "Si2–F1", "group": "F", "length_ang": 1.655, "bond_order": 0.54, "charge": -0.63, "hydrogen_bonds_accepted": 0, "angle_from_the_leaving_atom": 91}, {"atoms": "Si2–F3", "group": "F", "length_ang": 1.672, "bond_order": 0.52, "charge": -0.62, "hydrogen_bonds_accepted": 0, "angle_from_the_leaving_atom": 91}, {"atoms": "Si2–F4", "group": "F", "length_ang": 1.661, "bond_order": 0.55, "charge": -0.62, "hydrogen_bonds_accepted": 0, "angle_from_the_leaving_atom": 90}, {"atoms": "Si2–O8", "group": "OH₂", "length_ang": 1.824, "bond_order": 0.47, "charge": -0.69, "hydrogen_bonds_accepted": 0, "angle_from_the_leaving_atom": 178}, {"atoms": "Si2–O9", "group": "OH₂", "length_ang": 1.872, "bond_order": 0.41, "charge": -0.69, "hydrogen_bonds_accepted": 0, "angle_from_the_leaving_atom": 87}]}], "ways_into_side_wells": [{"from": "intermediate 2", "to": "intermediate 4", "point": "saddle 6", "what": "Between the two ends of its descents, Si2–O9 forms and H16 moves from O10 to O8.", "unstable_mode_per_cm": "88i", "that_mode_mostly_changes": ["Si2–O9"], "free_energy_at_25_C_kJ_per_mol": {"ωB97M-V": 18.5, "PBE0-D3(BJ)": 24.0, "r²SCAN-D4": 18.1, "LC-ωPBE-D3(BJ)": 17.4, "CCSD(T)": 23.2, "ωB97M-V in C-PCM": 18.9}, "energy_without_thermal_terms_by_ωB97M-V_kJ_per_mol": -44.9, "centre": "Si2", "centre's_charge": 2.0, "centre's_neighbours": [{"atoms": "Si2–N5", "group": "NH₂(Si), which leaves", "length_ang": 1.881, "bond_order": 0.52, "charge": -0.95, "hydrogen_bonds_accepted": 0}, {"atoms": "Si2–F1", "group": "F", "length_ang": 1.661, "bond_order": 0.55, "charge": -0.62, "hydrogen_bonds_accepted": 0, "angle_from_the_leaving_atom": 87}, {"atoms": "Si2–F3", "group": "F", "length_ang": 1.677, "bond_order": 0.53, "charge": -0.62, "hydrogen_bonds_accepted": 0, "angle_from_the_leaving_atom": 86}, {"atoms": "Si2–F4", "group": "F", "length_ang": 1.62, "bond_order": 0.61, "charge": -0.59, "hydrogen_bonds_accepted": 0, "angle_from_the_leaving_atom": 104}, {"atoms": "Si2–O8", "group": "OH", "length_ang": 1.687, "bond_order": 0.67, "charge": -0.82, "hydrogen_bonds_accepted": 1, "angle_from_the_leaving_atom": 145}, {"atoms": "Si2–O9", "group": "OH₂", "length_ang": 3.009, "bond_order": 0.05, "charge": -0.79, "hydrogen_bonds_accepted": 1, "angle_from_the_leaving_atom": 64}], "other_changing_bonds": [{"atoms": "O8–H16", "length_ang": 1.449, "bond_order": 0.22}, {"atoms": "O10–H16", "length_ang": 1.051, "bond_order": 0.6}]}], "net_reaction": {"about": "That bond's reaction with the neutral reagent, between separate molecules in the continuum with no explicit water, each at 1 mol/L but for water, which is pure. Against eight measured equilibria, ωB97M-V's net reactions are 28 kJ/mol (109%) too favourable for the four in which HF replaces a borate's OH, and 6 (47%) off on average for the rest.", "smiles": "Cl + F[Si](F)(F)N[SiH3] >> F[Si](F)(F)Cl + N[SiH3]", "free_energy_at_25_C_kJ_per_mol": {"ωB97M-V": 1.3, "PBE0-D3(BJ)": -0.5, "r²SCAN-D4": -2.5, "LC-ωPBE-D3(BJ)": 4.1, "CCSD(T)": 1.8, "ωB97M-V in C-PCM": 1.1}, "energy_without_thermal_terms_by_ωB97M-V_kJ_per_mol": 3.2}, "other_saddles_or_held_points": {"about": "These are the structures' own B3LYP-D4 energies, with no thermal terms, above the reactants' complex. None is on the paths above.", "list": [{"between": ["intermediate 2", "an adduct"], "is_a_saddle": true, "energy_kJ_per_mol": -3.6, "changing_bonds_ang": ["Si–Cl 3.17", "O–H 1.37", "O–H 1.09"]}]}, "starts_in_the_search": 9204, "series": ["Si–NHSiH₃, with NH₂ or F on the centre, in which what changes is the number of F groups on the centre", "Si–NHSiH₃, with OH or F on the centre, in which what changes is the number of F groups on the centre", "SiF–NHSiH₃, with F or NHSiH₃ on the centre, in which what changes is the number of NHSiH₃ groups on the centre", "SiF₃ bound to N, in which what changes is the group that leaves", "SiF₃ bound to SiH₃ through a bridge, in which what changes is the bridge", "SiF₃–NHSiH₃ with each etchant"], "structures_ang": {"the separate cluster": ["F -2.493 -0.786 0.443", "Si -0.960 -1.150 0.191", "F -0.866 -1.523 -1.352", "F -0.737 -2.488 1.025", "N 0.131 0.044 0.590", "Si 0.981 1.204 -0.412", "H 0.312 0.137 1.595", "H 0.671 2.580 0.040", "H 0.517 0.998 -1.800", "H 2.444 0.985 -0.320"], "the reactants' complex": ["F 0.126 2.993 -0.053", "Si -0.202 1.909 1.065", "F -0.252 2.665 2.464", "F -1.729 1.506 0.785", "N 0.877 0.650 1.072", "Si 1.425 -0.384 2.368", "Cl 2.023 -0.515 -1.732", "O -0.643 0.851 -2.553", "O -2.057 -0.696 -1.174", "O -0.258 -2.399 -0.755", "H 1.244 0.371 0.140", "H 1.038 -1.790 2.098", "H 2.900 -0.313 2.494", "H 0.780 0.087 3.614", "H -0.110 -2.618 0.180", "H 0.261 0.470 -2.403", "H -0.802 0.782 -3.508", "H -1.528 -0.018 -1.783", "H -2.289 -0.218 -0.355", "H -1.352 -1.438 -0.926", "H 0.548 -1.895 -1.038"], "saddle 1": ["F 2.834 -0.449 1.284", "Si 1.280 -0.565 0.801", "F 1.443 0.056 -0.669", "F 1.178 -2.164 0.720", "N 0.533 0.299 2.037", "Si 1.287 1.095 3.401", "Cl -2.137 1.830 -0.846", "O -0.853 0.836 -3.308", "O -0.514 -1.526 -2.673", "O -0.858 -0.833 -0.043", "H -0.481 0.392 1.999", "H 2.260 2.123 2.959", "H 1.997 0.128 4.273", "H 0.192 1.739 4.161", "H -1.335 0.023 -0.230", "H -1.329 1.239 -2.492", "H -1.449 0.933 -4.073", "H -1.206 -2.114 -3.016", "H -0.718 -0.221 -3.098", "H -1.459 -1.359 0.510", "H -0.667 -1.463 -1.697"], "intermediate 1": ["F -0.284 -1.931 0.393", "Si 0.999 -0.983 0.711", "F 2.329 -1.801 1.135", "F 0.529 -0.735 2.286", "N 0.960 0.691 0.304", "Si 0.906 1.988 1.497", "Cl -0.253 -0.790 -3.411", "O 1.591 -1.340 -1.096", "O -2.955 -0.669 -0.002", "O -1.416 0.883 -1.253", "H -3.394 -0.250 0.756", "H -0.421 2.019 2.150", "H 1.964 1.859 2.526", "H 1.115 3.243 0.735", "H -2.332 -1.311 0.384", "H -0.616 0.937 -0.650", "H -2.108 0.279 -0.745", "H 1.494 0.943 -0.532", "H 0.974 -1.178 -1.882", "H 2.011 -2.205 -1.243", "H -1.094 0.352 -2.064"], "saddle 2": ["F -2.645 -1.482 0.765", "Si -1.257 -1.285 -0.125", "F -1.177 -2.869 -0.463", "F -1.975 -0.242 -1.137", "N -0.358 -0.595 1.236", "Si 1.412 -0.826 1.447", "Cl 0.312 3.438 -0.950", "O 0.745 0.882 -2.569", "O -0.746 1.894 1.357", "O 0.272 -1.114 -1.167", "H -0.847 -0.829 2.109", "H 1.804 -2.199 1.069", "H 2.119 0.186 0.639", "H 1.657 -0.600 2.888", "H -0.571 0.712 1.245", "H 1.676 0.881 -2.848", "H 0.623 1.724 -2.050", "H -0.398 2.406 0.551", "H -1.702 2.070 1.410", "H 0.475 -0.251 -1.758", "H 0.581 -1.900 -1.650"], "intermediate 2": ["F -2.372 -1.999 0.760", "Si -2.202 -0.760 -0.279", "F -3.722 -0.170 0.076", "F -2.628 -1.058 -1.822", "N -0.448 -1.462 -0.717", "Si 0.630 -0.524 -1.838", "Cl 1.574 -1.849 1.799", "O -1.445 0.656 0.175", "O 0.575 0.918 1.874", "O 2.242 2.541 0.836", "H -0.597 -2.402 -1.107", "H 1.554 -1.496 -2.459", "H -0.225 0.121 -2.851", "H 1.357 0.463 -1.023", "H 1.273 1.561 1.461", "H -0.205 0.872 1.241", "H 0.096 -1.643 0.158", "H -2.049 1.380 0.407", "H 0.976 -0.026 1.895", "H 2.604 2.165 0.016", "H 3.014 2.712 1.400"], "saddle 3": ["F 1.038 -1.201 -0.784", "Si 0.325 -0.174 0.196", "F 0.643 1.211 -0.577", "F -1.260 -0.201 0.068", "N -1.817 -3.315 -1.283", "Si -2.440 -2.100 -2.333", "Cl -0.167 -2.511 1.657", "O 1.346 3.850 0.436", "O 1.003 0.169 1.635", "O 1.836 2.513 2.468", "H -1.282 -4.075 -1.702", "H -3.015 -2.787 -3.519", "H -1.452 -1.102 -2.838", "H -3.508 -1.342 -1.635", "H 1.092 3.171 -0.215", "H -1.389 -3.046 -0.392", "H 2.120 4.299 0.056", "H 0.907 -0.558 2.284", "H 1.676 3.130 1.607", "H 2.791 2.488 2.663", "H 1.552 1.580 2.208"], "the products' complex": ["F 0.079 -0.668 -3.392", "Si -0.354 0.576 -2.447", "F 0.496 1.943 -2.641", "F 0.721 0.058 -1.242", "N -1.020 -0.794 1.110", "Si 0.130 -2.179 0.783", "Cl -1.785 1.272 -4.069", "O -1.593 0.456 -1.359", "O 0.267 1.133 2.652", "O 1.959 1.744 0.590", "H -0.588 -0.079 1.758", "H -0.226 -2.728 -0.536", "H 1.492 -1.626 0.846", "H -0.118 -3.147 1.869", "H 0.762 0.753 3.394", "H -1.899 -1.105 1.544", "H 1.605 1.150 -0.101", "H -1.282 -0.287 0.234", "H 2.882 1.472 0.705", "H -2.481 0.674 -1.680", "H 0.952 1.384 1.982"], "saddle 4": ["F 0.375 -1.588 2.132", "Si -0.420 -0.785 0.951", "F 0.901 -0.116 0.200", "F -1.969 -1.121 1.445", "N -0.579 0.861 1.915", "Si 0.916 1.853 2.209", "Cl -1.864 1.030 -0.893", "O -0.513 -1.939 -0.296", "O 0.340 0.634 -2.988", "O 0.685 -1.791 -2.484", "H -1.242 1.416 1.347", "H 1.237 2.557 0.957", "H 0.557 2.812 3.276", "H 1.988 0.948 2.660", "H -0.029 0.799 -3.872", "H -1.336 -2.449 -0.339", "H -1.074 0.673 2.796", "H 1.631 -1.982 -2.354", "H -0.390 0.854 -2.347", "H 0.202 -1.887 -1.554", "H 0.585 -0.776 -2.760"], "intermediate 3": ["F -0.123 -3.107 0.413", "Si 0.104 -1.521 -0.064", "F 1.510 -1.363 0.829", "F -1.338 -1.477 -0.914", "N -0.892 -0.952 1.523", "Si -1.178 0.808 1.835", "Cl 1.244 -2.153 -1.888", "O 2.652 1.381 -0.478", "O 0.312 0.246 -0.516", "O -0.855 1.291 -2.593", "H -1.798 -1.437 1.491", "H -1.963 1.357 0.716", "H -1.963 0.877 3.089", "H 0.128 1.464 2.020", "H 2.897 1.667 0.417", "H -0.416 -1.363 2.336", "H 3.351 0.759 -0.738", "H 1.237 0.653 -0.475", "H -0.170 0.611 -1.328", "H -1.743 1.617 -2.375", "H -0.997 0.641 -3.301"], "saddle 5": ["F -0.728 0.957 2.157", "Si -1.514 -0.254 1.409", "F -2.328 -1.091 2.536", "F -0.140 -1.213 1.507", "N 0.240 1.425 -0.726", "Si 1.427 2.315 0.148", "Cl -3.240 1.195 1.100", "O -0.125 -1.892 -1.741", "O -1.801 -0.857 -0.132", "O 1.887 -1.766 -0.264", "H 0.535 0.643 -1.308", "H 2.189 1.380 1.013", "H 2.430 3.035 -0.693", "H 0.733 3.336 0.971", "H -0.353 -2.821 -1.928", "H -0.519 1.929 -1.181", "H 0.782 -1.871 -1.200", "H -2.540 -0.437 -0.600", "H -0.839 -1.504 -1.103", "H 1.403 -1.458 0.529", "H 2.502 -1.051 -0.495"], "intermediate 4": ["F 1.068 1.070 0.697", "Si 0.554 -0.072 -0.386", "F -0.114 -1.287 -1.321", "F 1.902 0.046 -1.349", "N -0.319 1.284 -1.433", "Si -1.258 0.776 -2.907", "Cl -1.218 0.495 3.486", "O 1.336 -1.348 0.657", "O -1.019 -0.175 0.624", "O 1.406 -1.099 3.158", "H -0.937 1.825 -0.815", "H -1.738 2.027 -3.532", "H -2.387 -0.049 -2.446", "H -0.331 0.062 -3.802", "H -1.063 0.089 1.612", "H 1.390 -1.238 1.698", "H 0.406 1.957 -1.716", "H 0.604 -0.561 3.388", "H -1.581 -0.957 0.491", "H 1.131 -2.276 0.450", "H 2.166 -0.568 3.447"], "saddle 6": ["F 1.343 0.990 0.421", "Si 0.872 -0.197 -0.640", "F 0.040 -1.345 -1.536", "F 2.143 -0.080 -1.637", "N -0.368 1.043 -1.324", "Si -1.012 0.821 -3.016", "Cl -0.879 0.510 3.856", "O 1.159 -1.338 0.568", "O -1.725 0.006 0.866", "O 1.498 -0.931 3.010", "H -1.152 0.967 -0.642", "H -1.521 2.149 -3.415", "H -2.098 -0.171 -2.949", "H 0.109 0.401 -3.875", "H -1.490 0.158 1.811", "H 1.389 -1.090 1.977", "H 0.000 1.994 -1.193", "H 0.673 -0.390 3.339", "H -2.145 -0.867 0.844", "H 0.873 -2.246 0.381", "H 2.292 -0.383 3.155"]}, "run_times": ["search by a learned potential (OrbMol-v2) plus a model of solvation, 4 runs (11 to 21 atoms): 124 to 1,102 s each on 16 vCPUs (AMD EPYC, Intel Xeon).", "convergence of saddles, with the descents to their ends, by B3LYP-D4 in C-PCM water, in PySCF, 8 runs (21 atoms): 368 to 823 s each on 8 vCPUs (AMD EPYC, Intel Xeon).", "relaxation of the lowest candidates by B3LYP-D4 in C-PCM water, in PySCF, 6 runs (21 atoms): 299 to 528 s each on 8 vCPUs (AMD EPYC, Intel Xeon).", "vibrations by B3LYP-D4 in C-PCM water, in PySCF, 12 runs (21 atoms): 417 to 675 s each on 16 vCPUs (AMD EPYC, Intel Xeon).", "def2-TZVPD single points in PySCF, in four functionals in SMD water, and in ωB97M-V also in C-PCM and a vacuum, 17 runs (2 to 21 atoms): 9 to 741 s each on 4 vCPUs (AMD EPYC, Intel Xeon).", "search by a learned potential (OrbMol-v2) plus a model of solvation, 4 runs (2 to 10 atoms): 9 to 213 s each on 4 vCPUs (AMD EPYC).", "relaxation of the lowest candidates by B3LYP-D4 in C-PCM water, in PySCF, 5 runs (2 to 11 atoms): 16 to 324 s each on 4 vCPUs (AMD EPYC).", "vibrations by B3LYP-D4 in C-PCM water, in PySCF, 5 runs (2 to 11 atoms): 7 to 170 s each on 4 vCPUs (AMD EPYC)."]}